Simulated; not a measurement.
{"formula": "Sr3Th2ZrP6", "space_group": "C2/m", "property": "spin–orbit splittings at the band edges", "method": {"name": "r²SCAN with spin–orbit coupling", "program": "dft", "known_error": "In our tests on 11 semiconductors with no atom heavier than tellurium, r²SCAN's split-off energies were typically 5% under the measured ones (in Carrier and Wei, arXiv:cond-mat/0403409), while its gaps are usually too narrow, and its spin splittings have had only one test against measurement (Sakano et al., arXiv:1205.3005)."}, "notes": ["The bands, and so the gap, were made self-consistent with spin–orbit coupling, with no atom moved.", "The crystal has an inversion, which with time reversal keeps every level twofold, so no band's spins are split.", "Coordinates of k are in the reciprocal axes of the conventional cell."], "caution": "The crystal's structure or ground state is in some doubt; see the notes after the results.", "values": {"r²SCAN_gap_without_the_coupling_eV": 0.35, "r²SCAN_gap_with_the_coupling_eV": 0.3, "valence_top_at": "Γ", "conduction_bottom_at": "zone-boundary point k = (0, 1, 0)", "valence_spin_splitting_meV": 0, "valence_spin_splitting_coefficient_α_eV_Å": 0, "conduction_spin_splitting_meV": 0, "conduction_spin_splitting_coefficient_α_eV_Å": 0}, "structure": {"cell": {"a": 7.19, "b": 12.456, "c": 7.364, "beta": 109.05}, "sites": [["Sr", "2a", 0, 0, 0], ["Sr", "4g", 0, 0.3318, 0], ["Th", "4h", 0, 0.1664, 0.5], ["Zr", "2d", 0, 0.5, 0.5], ["P", "4i", 0.2558, 0, 0.7199], ["P", "8j", 0.2323, 0.341, 0.72]], "relaxed_in": "r²SCAN+rVV10", "starting_structure": "a calculated one from the Alexandria database"}, "ground_state": {"method": "r²SCAN+rVV10", "program": "dft", "energy_above_hull_meV_per_atom": 24, "magnetic_order": "none"}, "notes_on_the_results": {"notes": ["Without the coupling, the valence edge at Γ has three levels within 220 meV. With it, the second pair of levels there lies 85 meV lower than the first, and the third 263 meV lower. The closest fit to one threefold level has a split-off energy of 111 meV. That doesn't count as a value, since the fit misses one of the levels by 19 meV.", "Without the coupling, the conduction edge isn't a threefold level that lies clear of the other bands, so it gets no split-off energy.", "The remaining notes are on the crystal's structure and ground state.", "In r²SCAN+rVV10, a gap as narrow as this crystal's is often half the real one, or less."]}, "run_times": {"this_property": ["r²SCAN single point, 2 runs (12 atoms): 16 s (40 k-points) and 26 s (135 k-points) on 4 vCPUs (Intel Xeon).", "r²SCAN single point with band energies (12 atoms, 80 k-points, bands at 151 k-points): 23 s on 16 vCPUs (Intel Xeon).", "r²SCAN single point with band energies, 3 runs (12 atoms, 80 k-points): from 23 s (bands at 28 k-points) to 34 s (bands at 17 k-points) on 4 vCPUs (Intel Xeon), summing to 83 s.", "r²SCAN+SOC single point with band energies (12 atoms, 60 k-points, with a search for the band edges over many further k-points): 22 s on 16 vCPUs (Intel Xeon).", "Together these used 20 vCPU-minutes."]}}